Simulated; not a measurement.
{"title": "On LaF₃(0001), Sn(acac)₂ hands one acac to one La atom, and leaves with one of the surface's halogen atoms", "sort": "barrier of a ligand exchange", "process": "A model of a step in thermal atomic layer etching. Materials and reagents are varied systematically, so this pair needn't be a known or workable etch.", "equation": "F* + Sn(acac)₂ → acac* + SnF(acac)", "notation": "A star marks what is bound to the surface. Each gas is the one written molecule, though some would condense or form dimers, as those of Al and Ga do strongly. acac is acetylacetonate.", "surface": "LaF₃(0001). The reacting atom is one of the top La atoms, chosen for its low coordination. It starts with 9 F as neighbours, of which no F is terminal. Only paths that hand the ligand to that atom were searched.", "series": [{"series": "On fluorides and fluorinated surfaces, Sn(acac)₂ hands one acac to a metal atom, and leaves with one of the surface's halogen atoms", "what_changes": "the surface", "here": "LaF₃(0001)"}, {"series": "On LaF₃(0001), a reagent hands one acac to one La atom, and leaves with one of the surface's halogen atoms", "what_changes": "the reagent", "here": "Sn(acac)₂"}], "method": {"slab": "The slab was cut from the crystal, at r²SCAN+rVV10's lattice, as a stoichiometric and nonpolar one whose ending the learned potential PET-MAD chose. Both its sides were relaxed in r²SCAN+rVV10 before its lowest atoms were held. For this record DFT relaxed all but the 24 held atoms of the slab's 108 (La₂₇F₈₁), in a periodic cell of 12.39 by 12.39 Å at 60° (1.33 nm²) that is 30 Å high.", "dft": "Plane-wave PAW DFT, with a cutoff of 570 eV (around which the plane waves fade out), the Γ point alone, Gaussian smearing of 0.02 eV and a dipole correction. Each gas is one molecule in a box, at the same cutoff. Structures were converged on r²SCAN+rVV10's own forces, to 0.03 eV/Å unless a doubt says otherwise, by our optimiser, in which a learned potential only chooses the next point. Each energy is then a single point with a search for lower electronic states, magnetic ones included. The values in HSE06-D3(BJ), rev-vdW-DF2, RPBE and ωB97M-V are such single points on r²SCAN+rVV10's structures, and not those methods' own minima or saddles. RPBE has no dispersion term, so can put a state that dispersion binds, as it does a large adsorbed molecule, far too high.", "search": "Paths were searched with the potential PET-MAD (PET-MAD-S 1.6, learned from r²SCAN without spin), with D3(BJ) added. From 64 choices of reacting atoms it relaxed 224 poses with the bonds half made, tried to climb from 44 of them to saddles, and drove the bonds from 20 other starts, and found 7 paths, repeats included. The choices were of these sorts: Sn goes to a bridging F of the same La atom; Sn goes to a bridging F that isn't bonded to that La atom. 4 of the lowest paths were then tried in DFT. The record gives one that runs downhill from the gas if there is one, and otherwise the lowest, preferring those without side reactions. Each saddle has a negative curvature in DFT, and was followed down on both sides. A lower path, or another reaction altogether, may exist. Any barrier between the gas and the path's start wasn't searched for in DFT. Where a path's products lie above its saddle, it was ranked mostly by their energy in the potential.", "zero_point_terms": "They are harmonic, from the vibrations of 11 atoms at and around the reacting bonds, with all the others held. None is given for a value whose free molecule isn't wholly among those atoms.", "warnings": "The optimiser's points go through the program's interface for dynamics, which can warn of a trajectory's energy whenever the search jumps to an unrelated structure. A real change of electronic state at a given structure shows against its single point, and is then listed as a doubt."}, "known_errors": ["This sort missed our check against the temperatures at which chlorosilanes begin to exchange Cl for F on fluoride powders, which tests only an order. Over 14 cases, the path's highest point over the free reagent in r²SCAN+rVV10 put 16 of 22 like pairs (73%) in the measured order, where the mark was 75% and chance gives 50%. No other reagent or sort of surface was tested. Si(CH₃)₄, which doesn't react, lay above SiCl₄ on 5 of the 5 fluorides that have both values, where the mark was 5 of 6. No single step's measured barrier was found.", "A search with twice the effort and another seed led DFT to a highest saddle or a product over 0.1 eV lower in 8 of 28 repeated cases (by up to 1.19 eV), and to another sort of outcome in 3. On bare oxides alone, it found a lower one in 4 of 7. A finer k-mesh changed 14 cases' energies by 0.003 eV on average (0.4% of their mean size), and by at most 0.01.", "Molecules and crystals passed our check of the changes between like cases, against measured or tabulated enthalpies, which include the vibrations that these energies lack. r²SCAN+rVV10's mean errors, with their shares of the enthalpies' mean size, were 0.17 eV (5%) for 19 sublimations of halides, 0.10 eV (9%) for 13 gaseous dimers and adducts, 0.31 eV (33%) for 9 gas reactions that each exchange two to four F for Cl (half of it from InF₃ alone) and 0.33 eV (35%) for 4 reactions that form gaseous acetylacetonates. In the first two groups its values mostly lie above the enthalpies. On r²SCAN+rVV10's structures the four shares were 4, 8, 50 and 52% in HSE06-D3(BJ); 11, 10, 39 and 46% in rev-vdW-DF2; 43, 42, 41 and 53% in RPBE; 4, 5, 35 and 24% in ωB97M-V.", "Energies are electronic ones, extrapolated to no smearing, with no zero-point, thermal or entropy terms and no spin–orbit coupling. They hold for this slab and coverage, and the slab's size wasn't varied for this case.", "No deeper bound state was searched for in this case."], "doubts": ["Some of these results are doubtful; see the notes after them."], "reacting_bonds": {"site_and_mechanism": "Sn goes to a bridging F that isn't bonded to that La atom", "bonds_to_form": ["O130–La27", "Sn109–F97"], "bonds_to_break": ["Sn109–O124", "Sn109–O130"], "bonds_free_to_break_or_stay": ["F97–La5", "F97–La22"]}, "outcome": "One saddle was found on the path. The step's largest rise is from the adsorbed complex to the products apart.", "values": [{"quantity": "barrier, for a later part of the step", "definition": "The energy of the saddle less that of the adsorbed complex. The path itself starts 0.06 eV above the latter, and no barrier between those two was calculated.", "eV": {"r²SCAN+rVV10": 0.68, "HSE06-D3(BJ)": 0.61, "rev-vdW-DF2": 0.58, "RPBE": 0.25, "ωB97M-V": 0.73}, "agreement": "The slab's 4 methods with dispersion span 0.15 eV, or 22% of r²SCAN+rVV10's value.", "zero_point_term_to_add_eV": {"r²SCAN+rVV10": 0.0}}, {"quantity": "saddle's energy from the gas, for a later part of the step", "definition": "The energy of the saddle less that of the reactants apart. It's negative where the saddle lies below the gas's level.", "eV": {"r²SCAN+rVV10": -0.84, "HSE06-D3(BJ)": -1.0, "rev-vdW-DF2": -0.63, "RPBE": 0.92, "ωB97M-V": -0.89}, "agreement": "The slab's 4 methods with dispersion agree on the sign, and span 0.37 eV, or 44% of r²SCAN+rVV10's value. RPBE, without dispersion, has the opposite sign to r²SCAN+rVV10."}, {"quantity": "reverse barrier, for a part of the step", "definition": "The energy of the saddle less that of the path's end.", "eV": {"r²SCAN+rVV10": 0.33, "HSE06-D3(BJ)": 0.31, "rev-vdW-DF2": 0.26, "RPBE": 0.22, "ωB97M-V": 0.3}, "agreement": "The slab's 4 methods with dispersion span 0.07 eV, or 21% of r²SCAN+rVV10's value.", "zero_point_term_to_add_eV": {"r²SCAN+rVV10": -0.01}}, {"quantity": "largest rise", "definition": "Each method's own largest rise from one state to a later one, between the reactants and the products, among the states that it calculated. In r²SCAN+rVV10 it's from the adsorbed complex to the products apart.", "eV": {"r²SCAN+rVV10": 1.28, "HSE06-D3(BJ)": 1.24, "rev-vdW-DF2": 1.01, "RPBE": 0.92, "ωB97M-V": 1.35}, "agreement": "The slab's 4 methods with dispersion span 0.34 eV, or 27% of r²SCAN+rVV10's value."}, {"quantity": "adsorption energy", "definition": "The energy of the adsorbed complex less that of the reactants apart. It's negative where the gas binds. That state is a chemically bound adduct, with Sn109–F97 formed. Only places near the reacting sites were searched.", "eV": {"r²SCAN+rVV10": -1.53, "HSE06-D3(BJ)": -1.62, "rev-vdW-DF2": -1.2, "RPBE": 0.67, "ωB97M-V": -1.62}, "agreement": "The slab's 4 methods with dispersion agree on the sign, and span 0.42 eV, or 27% of r²SCAN+rVV10's value. RPBE, without dispersion, has the opposite sign to r²SCAN+rVV10."}, {"quantity": "reaction energy", "definition": "The energy of the products apart less that of the reactants apart. It's negative where the step releases energy. The surface after was relaxed from this path's end, and may not be in its lowest form.", "eV": {"r²SCAN+rVV10": -0.25, "HSE06-D3(BJ)": -0.38, "rev-vdW-DF2": -0.19, "RPBE": 0.18, "ωB97M-V": -0.28}, "agreement": "The slab's 4 methods with dispersion agree on the sign, and span 0.19 eV, or 76% of r²SCAN+rVV10's value. RPBE, without dispersion, has the opposite sign to r²SCAN+rVV10."}, {"quantity": "reaction energy before anything leaves", "definition": "The energy of the path's end less that of the reactants apart.", "eV": {"r²SCAN+rVV10": -1.17, "HSE06-D3(BJ)": -1.32, "rev-vdW-DF2": -0.88, "RPBE": 0.7, "ωB97M-V": -1.19}, "agreement": "The slab's 4 methods with dispersion agree on the sign, and span 0.44 eV, or 38% of r²SCAN+rVV10's value. RPBE, without dispersion, has the opposite sign to r²SCAN+rVV10."}, {"quantity": "desorption energy of what leaves", "definition": "The energy of the products apart less that of the path's end. It includes the surface's relaxation afterwards, and no barrier to it was searched for.", "eV": {"r²SCAN+rVV10": 0.92, "HSE06-D3(BJ)": 0.94, "rev-vdW-DF2": 0.69, "RPBE": -0.52, "ωB97M-V": 0.91}, "agreement": "The slab's 4 methods with dispersion agree on the sign, and span 0.25 eV, or 27% of r²SCAN+rVV10's value. RPBE, without dispersion, has the opposite sign to r²SCAN+rVV10."}], "notes": ["Once the gas had left, the ligand moved to another atom, from La27 to La22 and La5.", "The bond Sn109–F97 is already made at the path's start, so the reagent is chemically bound there, and any barrier to that bond's forming is unknown.", "No rate is given, since the barrier or the vibrations that were calculated don't support one."], "states": {"about": "All of these are r²SCAN+rVV10's, unless a key names another method. An atom's number is its place in the cell, and a bonded neighbour is any atom within about 1.3 times the sum of the covalent radii, which at a saddle can be a mere contact. Energies count from the surface before the step, with any arriving gas far away. An imaginary wavenumber is from DFT's curvature along a direction that the optimiser's model gave, so its size is a lower limit. Stiff vibrations are the harmonic ones above 1300 cm⁻¹, of the atoms around the reacting bonds alone. A slab's gap and edges are those of the whole thin slab at its k-points, surface states and underside included, so they aren't the material's own. Where a molecule has no bound empty level, its LUMO is a state of its box. The dipole is the whole cell's, and is positive where its positive end is on top.", "in_order": [{"state": "the surface before the step", "is": "a minimum", "lengths_Å": {"F97–La5": 2.43, "F97–La22": 2.37}, "bonded_neighbours_Å": {"La5": "9 F at 2.37 to 2.97", "La22": "9 F at 2.37 to 2.97", "La27": "9 F at 2.37 to 2.97", "F97": "La22 2.37, La5 2.43"}, "bader_charges_e": {"La5": 2.39, "La22": 2.39, "La27": 2.39, "F97": -0.79}, "gap_eV": {"r²SCAN+rVV10": 6.93, "HSE06-D3(BJ)": 9.03}, "band_edges_from_the_vacuum_eV": {"r²SCAN+rVV10": {"highest_filled": -8.97, "lowest_empty": -2.04}, "HSE06-D3(BJ)": {"highest_filled": -10.04, "lowest_empty": -1.01}}, "dipole_e_Å": 0.01}, {"state": "the arriving gas", "is": "a molecule of SnC₁₀H₁₄O₄", "lengths_Å": {"Sn109–O124": 2.26, "Sn109–O130": 2.15}, "stiff_vibrations_per_cm": [1401, 1563], "bonded_neighbours_Å": {"Sn109": "O116 2.15, O130 2.15, O110 2.26, O124 2.26", "O124": "C125 1.26, Sn109 2.26", "O130": "C128 1.28, Sn109 2.15"}, "bader_charges_e": {"Sn109": 1.45, "O124": -1.24, "O130": -1.25}, "homo_lumo_gap_eV": {"r²SCAN+rVV10": 3.75, "HSE06-D3(BJ)": 4.62}}, {"state": "the adsorbed complex", "is": "a minimum off the path, the lowest that was found with the gas whole, which may lie at another site", "energy_eV": -1.53, "lengths_Å": {"Sn109–O124": 2.18, "Sn109–O130": 2.25, "O110–La5": 2.54, "Sn109–F97": 2.31}, "stiff_vibrations_per_cm": [1393, 1552], "bonded_neighbours_Å": {"La5": "9 F at 2.40 to 2.91, O110 2.54", "F97": "Sn109 2.31, La22 2.43, La5 2.61", "Sn109": "O124 2.18, O116 2.24, O130 2.25, F97 2.31", "O110": "C111 1.27, La5 2.54", "O124": "C125 1.28, Sn109 2.18", "O130": "C128 1.27, Sn109 2.25"}, "bader_charges_e": {"La5": 2.4, "F97": -0.81, "Sn109": 1.5, "O110": -1.27, "O124": -1.25, "O130": -1.25, "sum over the atoms from the gas": 0.06}, "gap_eV": {"r²SCAN+rVV10": 3.41, "HSE06-D3(BJ)": 4.23}, "dipole_e_Å": 0.64, "other_bonds_since_the_reactants": "La5–O110 and La27–O116 formed"}, {"state": "the path's start", "is": "a minimum", "energy_eV": -1.47, "lengths_Å": {"O130–La27": 2.7, "Sn109–F97": 2.24, "Sn109–O124": 3.61, "Sn109–O130": 2.15, "F97–La5": 2.51, "F97–La22": 2.59}, "other_bonds_since_the_reactants": "La15–O124 formed, and La5–F83, La15–F36 and La27–F84 parted"}, {"state": "the saddle", "is": "a saddle", "energy_eV": -0.84, "lengths_Å": {"O130–La27": 2.49, "Sn109–F97": 2.1, "Sn109–O124": 4.91, "Sn109–O130": 3.14, "F97–La5": 2.61, "F97–La22": 2.56}, "angles_deg": {"Sn109–O130–La27": 117, "O124–Sn109–F97": 65, "O130–Sn109–F97": 57, "La5–F97–Sn109": 116, "La22–F97–Sn109": 113}, "imaginary_wavenumber_per_cm": 49, "stiff_vibrations_per_cm": [1420, 1577], "bonded_neighbours_Å": {"La5": "10 F at 2.36 to 3.02", "La22": "9 F at 2.40 to 2.67, O110 3.00", "La27": "9 F at 2.40 to 3.02, O130 2.49", "F97": "Sn109 2.10, La22 2.56, La5 2.61", "Sn109": "F97 2.10, O110 2.14, O116 2.20", "O124": "C125 1.26, La15 2.39", "O130": "C128 1.28, La27 2.49"}, "bader_charges_e": {"La5": 2.39, "La22": 2.4, "La27": 2.39, "F97": -0.79, "Sn109": 1.52, "O124": -1.25, "O130": -1.27}, "gap_eV": {"r²SCAN+rVV10": 2.46, "HSE06-D3(BJ)": 3.21}, "dipole_e_Å": 0.94, "other_bonds_since_the_reactants": "La15–O124 and La22–O110 formed, and La15–F36 parted"}, {"state": "the path's end", "is": "a minimum", "energy_eV": -1.17, "lengths_Å": {"O130–La27": 2.36, "Sn109–F97": 2.11, "Sn109–O124": 5.95, "Sn109–O130": 4.32, "F97–La5": 2.54, "F97–La22": 2.65}, "stiff_vibrations_per_cm": [1441, 1585], "bonded_neighbours_Å": {"La5": "9 F at 2.37 to 2.79", "La22": "9 F at 2.42 to 2.72, O110 2.88", "La27": "O130 2.36, 9 F at 2.42 to 2.90", "F97": "Sn109 2.11, La5 2.54, La22 2.65", "Sn109": "F97 2.11, F96 2.30, O110 2.19, O116 2.23", "O124": "C125 1.26, La15 2.35", "O130": "C128 1.27, La27 2.36"}, "bader_charges_e": {"La5": 2.4, "La22": 2.4, "La27": 2.38, "F97": -0.79, "Sn109": 1.52, "O124": -1.26, "O130": -1.25}, "gap_eV": {"r²SCAN+rVV10": 2.79, "HSE06-D3(BJ)": 3.54}, "dipole_e_Å": 0.7, "other_bonds_since_the_reactants": "La15–O124, La22–O110 and F96–Sn109 formed, and La15–F36 parted"}, {"state": "the surface after the step", "is": "a minimum", "lengths_Å": {"O130–La27": 3.53}, "stiff_vibrations_per_cm": [1396, 1593], "bonded_neighbours_Å": {"La5": "O124 2.40, O130 2.61, 8 F at 2.43 to 2.96", "La22": "8 F at 2.39 to 2.81, O130 2.54", "La27": "9 F at 2.38 to 2.88", "O124": "C125 1.25, La5 2.40", "O130": "C128 1.29, La22 2.54, La5 2.61"}, "bader_charges_e": {"La5": 2.38, "La22": 2.37, "La27": 2.39, "O124": -1.24, "O130": -1.28}, "gap_eV": {"r²SCAN+rVV10": 3.75, "HSE06-D3(BJ)": 4.62}, "band_edges_from_the_vacuum_eV": {"r²SCAN+rVV10": {"highest_filled": -5.96, "lowest_empty": -2.21}, "HSE06-D3(BJ)": {"highest_filled": -6.42, "lowest_empty": -1.8}}, "dipole_e_Å": 0.45, "other_bonds_since_the_reactants": "La5–O124, La5–O130 and La22–O130 formed"}, {"state": "the leaving gas", "is": "a molecule of SnC₅H₇O₂F", "lengths_Å": {"Sn109–F97": 1.96}, "bonded_neighbours_Å": {"F97": "Sn109 1.96", "Sn109": "F97 1.96, O110 2.13, O116 2.13"}, "bader_charges_e": {"F97": -0.76, "Sn109": 1.44}, "homo_lumo_gap_eV": {"r²SCAN+rVV10": 3.84, "HSE06-D3(BJ)": 4.66}}]}, "structures": {"about": "Positions in Å of the reacting groups and the atoms that hold them, with the vacuum along +z. The minima and saddles are r²SCAN+rVV10's. The slab is periodic in its plane, so two bonded atoms may be printed a cell apart.", "the path's start": "La5 1.97 6.07 14.42; La15 -0.03 2.36 14.63; La22 6.11 5.96 14.50; La27 4.20 2.34 14.57; F96 5.65 7.95 15.75; F97 3.94 5.09 15.63; Sn109 3.53 4.92 17.82; O110 5.63 5.48 17.54; C111 6.51 5.71 18.44; C112 7.72 6.44 17.96; C113 6.44 5.31 19.78; C114 5.41 4.55 20.35; C115 5.55 4.06 21.76; O116 4.33 4.22 19.76; H117 8.38 6.73 18.78; H118 7.41 7.32 17.40; H119 8.27 5.79 17.27; H120 7.28 5.55 20.40; H121 4.69 4.39 22.34; H122 6.47 4.39 22.23; H123 5.53 2.96 21.75; O124 0.94 2.55 16.94; C125 1.13 1.74 17.87; C126 -0.02 0.89 18.33; C127 2.40 1.50 18.49; C128 3.63 1.95 18.09; C129 4.87 1.33 18.65; O130 3.83 2.89 17.19; H131 0.02 0.69 19.40; H132 0.04 -0.07 17.81; H133 -0.96 1.36 18.05; H134 2.40 0.75 19.27; H135 4.67 0.75 19.55; H136 5.62 2.11 18.85; H137 5.30 0.68 17.89", "the saddle": "La5 2.02 6.05 14.36; La15 -0.07 2.38 14.66; La22 6.16 6.01 14.44; La27 4.13 2.34 14.64; F96 5.47 7.90 15.83; F97 4.09 5.32 15.78; Sn109 4.12 6.00 17.77; O110 6.23 5.82 17.43; C111 7.11 5.79 18.38; C112 8.47 6.28 18.03; C113 6.88 5.29 19.66; C114 5.69 4.68 20.10; C115 5.66 4.00 21.43; O116 4.60 4.66 19.45; H117 9.07 6.47 18.93; H118 8.40 7.18 17.42; H119 8.97 5.51 17.43; H120 7.71 5.30 20.34; H121 4.89 4.46 22.05; H122 6.62 4.05 21.95; H123 5.37 2.96 21.29; O124 0.82 2.47 16.88; C125 1.09 1.83 17.93; C126 -0.04 1.06 18.55; C127 2.37 1.74 18.52; C128 3.58 2.19 18.00; C129 4.85 1.64 18.61; O130 3.73 2.98 17.01; H131 0.17 0.73 19.57; H132 -0.23 0.18 17.93; H133 -0.95 1.66 18.53; H134 2.43 1.12 19.41; H135 4.70 1.30 19.64; H136 5.65 2.38 18.55; H137 5.15 0.79 18.01", "the path's end": "La5 2.08 6.05 14.41; La15 -0.06 2.40 14.66; La22 6.16 5.97 14.48; La27 4.10 2.26 14.61; F96 5.52 8.03 15.84; F97 4.02 5.71 16.02; Sn109 4.41 7.06 17.60; O110 6.36 6.11 17.35; C111 7.03 5.76 18.41; C112 8.51 5.87 18.31; C113 6.44 5.30 19.58; C114 5.07 4.97 19.74; C115 4.64 4.25 20.98; O116 4.16 5.26 18.91; H117 8.99 5.77 19.28; H118 8.78 6.82 17.86; H119 8.88 5.08 17.64; H120 7.10 5.04 20.39; H121 4.31 5.00 21.72; H122 5.44 3.66 21.42; H123 3.78 3.63 20.75; O124 0.83 2.36 16.84; C125 1.12 1.84 17.95; C126 -0.02 1.18 18.68; C127 2.40 1.80 18.53; C128 3.61 2.22 17.95; C129 4.89 1.83 18.63; O130 3.72 2.86 16.86; H131 0.25 0.82 19.68; H132 -0.37 0.33 18.08; H133 -0.86 1.87 18.75; H134 2.47 1.29 19.48; H135 4.75 1.50 19.66; H136 5.61 2.65 18.58; H137 5.32 1.01 18.05"}, "notes_on_the_results": {"doubts": ["At the path's start Sn109–O124 parted already. No saddle was located for that, and one may lie higher.", "DFT also converged a saddle 0.25 eV lower, on a proposed path that it didn't follow. That may belong to only a part of the step or lead to a poorer product, or the barrier may be that much lower.", "In the adsorbed complex one of an acac's two O has largely left its centre for a surface metal atom, and values that count from or to this state include that. "]}, "run_times": ["search for a molecule's low forms with the learned potential OrbMol-v2, 2 runs (16 to 29 atoms): 108 to 932 s each on 8 vCPUs (AMD EPYC).", "search for the step's paths with the learned potential PET-MAD and D3(BJ) (137 atoms): 16,362 s on 16 vCPUs (AMD EPYC).", "r²SCAN+rVV10 relaxation, with the learned potential PET-MAD choosing the steps, 9 runs (108 to 137 atoms): 36 to 439 s each on 16 vCPUs (AMD EPYC, Intel Xeon).", "r²SCAN+rVV10 single point, with a search for lower electronic states, 12 runs (108 to 137 atoms): 63 to 251 s each on 16 vCPUs (AMD EPYC, Intel Xeon).", "r²SCAN+rVV10 relaxation of a molecule in the DFT code, with the learned potential PET-MAD choosing the steps, 2 runs (29 atoms): 73 to 370 s each on 16 vCPUs (AMD EPYC).", "r²SCAN+rVV10 single point of a molecule in the DFT code, with a search for lower electronic states, 2 runs (29 atoms): 47 s each on 16 vCPUs (AMD EPYC).", "r²SCAN+rVV10 search for saddles and their ends in the DFT code, with the learned potential PET-MAD choosing the steps, 3 runs (137 atoms): 565 to 1,412 s each on 16 vCPUs (AMD EPYC).", "r²SCAN+rVV10 relaxation of a molecule in the DFT code, with the learned potential PET-MAD choosing the steps, 2 runs (16 atoms): 56 to 62 s each on 8 vCPUs (AMD EPYC).", "r²SCAN+rVV10 single point of a molecule in the DFT code, with a search for lower electronic states, 3 runs (16 atoms): 53 to 81 s each on 8 vCPUs (AMD EPYC).", "rev-vdW-DF2 single point of a molecule in the DFT code, with a search for lower electronic states, 2 runs (29 atoms): 32 to 41 s each on 16 vCPUs (AMD EPYC).", "RPBE single point of a molecule in the DFT code, with a search for lower electronic states, 2 runs (29 atoms): 17 to 22 s each on 16 vCPUs (AMD EPYC, Intel Xeon).", "HSE06-D3(BJ) single point of a molecule in the DFT code, with a search for lower electronic states, 4 runs (16 to 29 atoms): 10 to 19 s each on one H200.", "ωB97M-V single point of a molecule in the DFT code, with a search for lower electronic states, 2 runs (16 to 29 atoms): 19 to 26 s each on one H100.", "rev-vdW-DF2 single point of a molecule in the DFT code, with a search for lower electronic states, 2 runs (16 atoms): 34 to 44 s each on 8 vCPUs (AMD EPYC).", "RPBE single point of a molecule in the DFT code, with a search for lower electronic states, 2 runs (16 atoms): 20 to 27 s each on 8 vCPUs (AMD EPYC).", "rev-vdW-DF2 single point, with a search for lower electronic states, 2 runs (108 to 121 atoms): 46 to 100 s each on 16 vCPUs (AMD EPYC).", "RPBE single point, with a search for lower electronic states, 2 runs (108 to 121 atoms): 44 to 112 s each on 16 vCPUs (AMD EPYC).", "HSE06-D3(BJ) single point, with a search for lower electronic states (108 atoms): 15 s on one H100.", "ωB97M-V single point, with a search for lower electronic states, 2 runs (108 to 121 atoms): 36 to 42 s each on one H200.", "rev-vdW-DF2 single points on 4 structures in the DFT code, with a search for lower electronic states (137 atoms): 653 s on 16 vCPUs (Intel Xeon).", "RPBE single points on 4 structures in the DFT code, with a search for lower electronic states (137 atoms): 355 s on 16 vCPUs (Intel Xeon).", "HSE06-D3(BJ) single points on 4 structures in the DFT code, with a search for lower electronic states (137 atoms): 69 s on one H200.", "ωB97M-V single points on 4 structures in the DFT code, with a search for lower electronic states (137 atoms): 182 s on one H200.", "r²SCAN+rVV10 force constants by finite differences in the DFT code, 6 runs (29 to 137 atoms): 375 to 1,276 s each on 16 vCPUs (AMD EPYC, Intel Xeon).", "r²SCAN+rVV10 force constants by finite differences in the DFT code (16 atoms): 155 s on 8 vCPUs (AMD EPYC).", "search for low forms with the learned potential PET-MAD and D3(BJ) (121 atoms): 2,135 s on 16 vCPUs (AMD EPYC).", "HSE06-D3(BJ) single point, with a search for lower electronic states (121 atoms): 29 s on one H200.", "r²SCAN+rVV10 relaxation of a molecule in the DFT code, with the learned potential OrbMol-v2 choosing the steps, 2 runs (16 to 29 atoms): 28 to 823 s each on 16 vCPUs (AMD EPYC).", "ωB97M-V single point of a molecule in the DFT code, with a search for lower electronic states, 2 runs (16 to 29 atoms): 23 to 29 s each on one H200."]}